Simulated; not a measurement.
{"formula": "La2Cu3GaGe4", "space_group": "P-4m2", "property": "Bader charges", "method": {"name": "r²SCAN, with Bader's analysis of the density", "program": "our DFT code", "known_error": "In our tests on over 100 crystals, our DFT code's and VASP's mean charges of an element differed by 0.01 e in the median, and by about 0.3 e at most, in perchlorates, where our DFT code's match a calculation with all the electrons."}, "notes": ["Sites are numbered by element in the order of the structure's list, and are given only where an element's atoms differ by 0.05 e or more.", "A Bader charge is not an oxidation state: in a salt it's usually smaller, and in an alloy it also counts how the atoms share the space.", "Our own script averages the atoms' charges, and gives any maximum of the density on a bond between two like atoms of a non-metal or metalloid to those atoms.", "Electrons between the atoms, as in an electride, count as an atom's unless the density has a maximum there."], "structure": {"cell": {"a": 4.266, "c": 10.221}, "sites": [["La", "2g", 0, 0.5, 0.2542], ["Cu", "1a", 0, 0, 0], ["Cu", "2g", 0, 0.5, 0.6246], ["Ga", "1b", 0.5, 0.5, 0], ["Ge", "1c", 0.5, 0.5, 0.5], ["Ge", "1d", 0, 0, 0.5], ["Ge", "2g", 0, 0.5, 0.8603]], "relaxed_in": "r²SCAN", "starting_structure": "a calculated one from the Alexandria database"}, "values": {"mean_charges_e": {"La": 1.53, "Cu": -0.25, "Ga": 0.08, "Ge": -0.59}, "charges_of_unlike_sites_e": {"Cu1": -0.17, "Cu2": -0.3, "Ge1": -0.42, "Ge2": -0.41, "Ge3": -0.77}, "mean_basin_volumes_Å3": {"La": 21.7, "Cu": 14.9, "Ga": 16.7, "Ge": 20.2}}, "ground_state": {"method": "r²SCAN", "program": "our DFT code", "energy_above_hull_meV_per_atom": 24, "magnetic_order": "none"}, "run_times": {"this_property": ["Our DFT code, r²SCAN single point with Bader charges (10 atoms, 486 k-points): 31 s on 4 vCPUs (AMD EPYC)."]}}